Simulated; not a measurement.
{"formula": "Rb2SrCr2O8", "space_group": "R-3m", "property": "relaxed structure and formation energy", "method": {"name": "r²SCAN", "program": "dft", "known_error": "On oxides and halides in our tests, it missed measured formation enthalpies by 0.07 eV per atom and volumes by 1% on average. Its competing phases and elements may have used one too. Put on one zero, their energies agreed within 0.13 meV per atom in nine of ten, but about one magnetic run in fifty ended in another state."}, "notes": ["The hull is built from a list of measured and predicted phases of these elements, in the same method. Most of those were relaxed by a learned potential and then loosely by DFT, which in a few left the potential's cell as it was.", "In our tests the cohesive energies of 22 transition metals missed by 0.4 eV per atom on average, and a compound carries its elements' errors in proportion.", "A label such as O1 counts that element's sites, in the structure's order.", "Our list of phases has no other structure of this formula, so none was compared.", "In a chromate or an alkali metal's vanadate, the gap in r²SCAN can be too wide, as four were by 15 to 23% in our tests."], "caution": "Some of these results are doubtful; see the notes after them.", "structure": {"cell": {"a": 5.718, "c": 21.949}, "sites": [["Rb", "6c", 0, 0, 0.1984], ["Sr", "3a", 0, 0, 0], ["Cr", "6c", 0, 0, 0.3974], ["O", "6c", 0, 0, 0.3235], ["O", "18h", 0.1572, 0.8428, 0.5782]], "relaxed_in": "r²SCAN", "before_relaxation": {"source": "a calculated one from the Materials Cloud three-dimensional crystals database, as copied in the data set Massive Atomic Diversity", "space_group": "R-3m", "cell": {"a": 5.692, "c": 21.819}, "sites": [["Rb", "6c", 0, 0, 0.1986], ["Sr", "3a", 0, 0, 0], ["Cr", "6c", 0, 0, 0.3973], ["O", "6c", 0, 0, 0.3228], ["O", "18h", 0.1584, 0.8416, 0.5782]]}}, "values": {"formation_energy_eV_per_atom": -2.337, "energy_above_hull_meV_per_atom": 0, "cohesive_energy_eV_per_atom": 4.87, "band_gap_eV": 3.21, "gap_is_direct": false, "least_direct_gap_eV": 3.37, "density_g_per_cm3": 3.93, "volume_Å3_per_atom": 15.94, "magnetic_order": "none", "dimensions_of_bonding": 3, "is_polar": false, "nearest_neighbours_Å": {"Cr–O": 1.62, "Sr–O": 2.61, "Rb–O": 2.75}, "neighbours": {"Rb": "10 O (1 at 2.75, 3 at 2.98 and 6 at 3.04 Å)", "Sr": "12 O (6 at 2.61 and 6 at 3.31 Å) [distorted SrO₁₂ icosahedron]", "Cr": "4 O (1 at 1.62 and 3 at 1.65 Å) [CrO₄ tetrahedron]", "O1": "1 Cr at 1.62 Å, 1 Rb at 2.75 Å and 3 Sr at 3.31 Å", "O2": "1 Cr at 1.65 Å, 1 Sr at 2.61 Å and 3 Rb (1 at 2.98 and 2 at 3.04 Å)"}, "shortest_distances_of_other_pairs_Å": {"Rb–Rb": 3.58, "Sr–Cr": 3.59, "Rb–Cr": 3.65}, "lowest_mixture_of_other_formulas": [{"formula": "Rb2CrO4", "space_group": "Pnma", "share_of_atoms": 0.538, "formation_energy_eV_per_atom": -2.148, "structure_is_from": "the Materials Project"}, {"formula": "SrCrO4", "space_group": "P2_1/c", "share_of_atoms": 0.462, "formation_energy_eV_per_atom": -2.553, "structure_is_from": "the Materials Project"}], "energy_above_that_mixture_meV_per_atom": -2}, "notes_on_the_results": {"notes": ["A learned potential took the relaxation's first steps, and DFT finished it. Its relaxation looked for no distortion of lower symmetry, except any that an order of spins or orbitals brings. A separate calculation of its harmonic phonons, in the same method, gave an imaginary mode. That may mean that the crystal would distort at 0 K. These values are for the structure as given.", "Through its 12 O, Sr shares edges with 6 Sr and 6 Cr. Through its 4 O, Cr shares edges with 3 Sr. That count leaves out Rb.", "The formation energy is relative to bcc Rb, fcc Sr (ferromagnetic in r²SCAN, unlike the real metal; the moments lower that metal by about 8 meV per Sr atom), antiferromagnetic bcc Cr and O₂ molecules.", "No moments survive from a start with parallel spins.", "The band gap is indirect, from Γ to the zone-boundary point k = (0.5, 0, 0.5). The least direct gap lies at Γ. Here k is in the reciprocal axes of the conventional cell."]}, "run_times": {"relaxation_and_ground_state": ["r²SCAN single point, 2 runs (13 atoms): 9 s (49 k-points, spin-polarised) and 10 s (196 k-points) on 4 vCPUs (AMD EPYC).", "r²SCAN relaxation (13 atoms, 49 k-points, 6 steps): 12 s on 4 vCPUs (AMD EPYC).", "r²SCAN single point with band energies, 2 runs (13 atoms, 50 k-points): 8 s (bands at 19 k-points) and 10 s (bands at 49 k-points) on 4 vCPUs (AMD EPYC).", "Together these used 3.3 vCPU-minutes."]}}